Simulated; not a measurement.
{"formula": "Au4InSb", "space_group": "Cm", "property": "electric field gradients and quadrupole couplings", "method": {"name": "r²SCAN", "program": "dft", "known_error": "These runs use's own PAW data, which differ from the ground state's."}, "notes": ["The gradients are for atoms at rest. Vzz is the tensor's principal value of largest size. A coupling is the size of eQVzz/h, for the isotope's tabulated quadrupole moment Q (Stone, IAEA, INDC(NDS)-0833, 2021). A site's number counts its element's sites in the structure's order.", "Spin–orbit coupling is left out, which can move the gradients at and beside Au, In and Sb. In our tests it moved some heavy elements' by next to nothing, and Bi's in Bi₂Se₃ by over half."], "caution": "Some of these results are doubtful; see the notes after them.", "structure": {"cell": {"a": 8.109, "b": 4.73, "c": 7.67, "beta": 115.53}, "sites": [["Au", "2a", 0, 0, 0], ["Au", "2a", 0.0676, 0, 0.386], ["Au", "2a", 0.4184, 0, 0.4225], ["Au", "2a", 0.5966, 0, 0.8471], ["In", "2a", 0.6811, 0, 0.252], ["Sb", "2a", 0.2305, 0, 0.7777]], "relaxed_in": "r²SCAN", "starting_structure": "a calculated one from the Alexandria database"}, "values": {"sites": {"Au1": {"Vzz_1e21_V_per_m2": -7.84, "asymmetry": 0.31, "Vzz_axis": "along c (towards a neighbouring Au)", "isotope": "197Au", "quadrupole_coupling_size_MHz": 104, "highest_NQR_line_MHz": 52.7}, "Au2": {"Vzz_1e21_V_per_m2": -5.76, "asymmetry": 0.07, "Vzz_axis": "towards a neighbouring Au", "isotope": "197Au", "quadrupole_coupling_size_MHz": 76.2, "highest_NQR_line_MHz": 38.1}, "Au3": {"Vzz_1e21_V_per_m2": 12.7, "asymmetry": 0.09, "Vzz_axis": "towards a neighbouring Au", "isotope": "197Au", "quadrupole_coupling_size_MHz": 168, "highest_NQR_line_MHz": 84.1}, "Au4": {"Vzz_1e21_V_per_m2": 13.5, "asymmetry": 0.39, "Vzz_axis": "towards a neighbouring Au", "isotope": "197Au", "quadrupole_coupling_size_MHz": 178, "highest_NQR_line_MHz": 91.3}, "In": {"Vzz_1e21_V_per_m2": 6.82, "asymmetry": 0.66, "isotope": "115In", "quadrupole_coupling_size_MHz": 127, "highest_NQR_line_MHz": 20.4}, "Sb": {"Vzz_1e21_V_per_m2": -8.45, "asymmetry": 0.68, "isotope": "121Sb", "quadrupole_coupling_size_MHz": 111, "highest_NQR_line_MHz": 30.9}}}, "ground_state": {"method": "r²SCAN", "program": "dft", "energy_above_hull_meV_per_atom": 47, "magnetic_order": "none"}, "notes_on_the_results": {"notes": ["By Löwdin's projections in the DFT code, Au1's d orbitals hold 9.74 electrons, and dxy + dx²−y² − (dxz + dyz)/2 − dz² is −0.01, with z along the axis of Vzz; Au3's d orbitals hold 9.75 electrons, and dxy + dx²−y² − (dxz + dyz)/2 − dz² is −0.06, with z along the axis of Vzz; Au4's d orbitals hold 9.66 electrons, and dxy + dx²−y² − (dxz + dyz)/2 − dz² is −0.04, with z along the axis of Vzz. These counts move charge from anions to cations, so they compare only between sites with like neighbours, and to about 0.03 electron. A positive imbalance makes Vzz more positive, but uneven p orbitals, which aren't counted, often outweigh it.", "The gradient at Au1, Au2, Au3 and Au4 is less sure than the known error says. Those of linear gold(I) were 11 to 38% too small, and those of square-planar gold(III) up to 1.9 mm/s off, most of all where the measured one is near zero.", "At In and Sb, a coarser mesh of k-points may change the gradient by up to a quarter, or by 0.04 × 10²¹ V/m² where it is small.", "The remaining notes are on the crystal's structure and ground state.", "The crystal's relaxation moved far from the starting structure.", "The crystal's relaxation began in space group P1 with 6 atoms in the primitive cell, and ended within 0.03 Å of the higher symmetry of space group Cm."]}, "run_times": {"this_property": ["r²SCAN single point with electric field gradients (6 atoms, 3,060 k-points): 94 s on 16 vCPUs (Intel Xeon).", "r²SCAN single point with electric field gradients on a coarser k-mesh as a check (6 atoms, 1,568 k-points): 60 s on 16 vCPUs (Intel Xeon).", "r²SCAN single point (6 atoms, 792 k-points): 31 s on 16 vCPUs (AMD EPYC).", "Together these used 49 vCPU-minutes."]}}